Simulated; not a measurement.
{"formula": "Sr2Ca6Ir", "space_group": "Fm-3m", "property": "Bader charges", "method": {"name": "r²SCAN, with Bader's analysis of the density", "program": "our DFT code", "known_error": "In our tests on over 100 crystals, our DFT code's and VASP's mean charges of an element differed by 0.01 e in the median, and by about 0.3 e at most, in perchlorates, where our DFT code's match a calculation with all the electrons."}, "notes": ["A Bader charge is not an oxidation state: in a salt it's usually smaller, and in an alloy it also counts how the atoms share the space.", "Our own script averages the atoms' charges, and gives any maximum of the density on a bond between two like atoms of a non-metal or metalloid to those atoms.", "Electrons between the atoms, as in an electride, count as an atom's unless the density has a maximum there.", "The values leave out spin–orbit coupling."], "caution": "The crystal's structure or ground state is in some doubt; see the notes after the results.", "structure": {"cell": {"a": 11.437}, "sites": [["Sr", "8c", 0.25, 0.25, 0.25], ["Ca", "24e", 0.2421, 0, 0], ["Ir", "4a", 0, 0, 0]], "relaxed_in": "r²SCAN", "starting_structure": "a calculated one from the Alexandria database"}, "values": {"mean_charges_e": {"Sr": 0.74, "Ca": 0.4, "Ir": -3.89}, "mean_basin_volumes_Å3": {"Sr": 37.0, "Ca": 38.1, "Ir": 71.7}}, "ground_state": {"method": "r²SCAN", "program": "our DFT code", "energy_above_hull_meV_per_atom": 17, "magnetic_order": "none", "kind_of_order_is_decided_in_this_method": false}, "notes_on_the_results": {"notes": ["The remaining notes are on the crystal's structure and ground state.", "The magnetic order is undecided, since the runs disagree on how the lowest states rank."]}, "run_times": {"this_property": ["Our DFT code, r²SCAN single point with Bader charges (9 atoms, 6×6×6 k-mesh): 15 s on 4 vCPUs (AMD EPYC)."]}}